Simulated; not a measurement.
{"formula": "MgSiP2", "space_group": "I-42d", "property": "refractive index and optical absorption", "method": {"name": "r²SCAN by independent particles, moved to HSE06's gap, without excitons, local fields, phonons or spin–orbit coupling", "program": "dft", "known_error": "In our tests on 54 crystals with direct gaps over 1.2 eV, it missed the refractive index measured below the gap by 3% on average, while Abbe numbers were about a quarter too high, and absorption near the edge was often only half the measured."}, "notes": ["The onsets share the error of HSE06's gap. In our tests on 150 semiconductors to which it gave 1 to 4 eV, HSE06 missed the measured gap by 0.3 eV on average, and was up to about 1 eV too narrow in ionic ones.", "The remaining notes are on the crystal's structure and ground state.", "The gap in r²SCAN is typically 20 to 30% too narrow, by our tests."], "values": {"refractive_index_at_long_wavelengths": 2.77, "electronic_permittivity": 7.66, "refractive_index_at_589_nm": 3.01, "refractive_index_at_589_nm_by_polarisation": {"across c": 2.99, "along c": 3.04}, "birefringence_at_long_wavelengths": 0.024, "birefringence_at_589_nm": 0.049, "abbe_number": null, "onset_of_direct_absorption_at_1_per_μm_eV": 2.84, "onset_above_band_gap_eV": 0.84, "onset_of_direct_absorption_at_10_per_μm_eV": 3.49, "direct_absorption_at_589_nm_per_μm": 0, "efficiency_of_an_ideal_solar_cell_0.5_μm_thick_by_direct_absorption_percent": 4.8}, "measured": ["Measured: electronic permittivity 7.622 (single crystal, along c, ellipsometry)."], "structure": {"cell": {"a": 5.721, "c": 10.195}, "sites": [["Mg", "4a", 0, 0, 0], ["Si", "4b", 0, 0, 0.5], ["P", "8d", 0.2927, 0.25, 0.125]], "relaxed_in": "r²SCAN", "starting_structure": "a calculated one from the Open Quantum Materials Database"}, "ground_state": {"method": "r²SCAN", "program": "dft", "energy_above_hull_meV_per_atom": 0, "magnetic_order": "none"}, "notes_on_the_results": {"notes": ["Every transition is moved up by 0.38 eV, which makes the least direct gap 2.00 eV, as in HSE06. That is also its band gap.", "The transition across r²SCAN's least direct gap, at Γ, is forbidden or nearly so: its Kane energy 2|p|²/m is under 0.01 eV. The first transition at that point whose mean Kane energy is 1 eV or more lies 1.74 eV higher.", "Direct absorption that is under 1 per μm, but can still matter in a thick piece, begins at the least direct gap of 2.00 eV.", "Some polarisation reaches 1 per μm at 2.76 eV, and at 3.06 eV all of them do, a spread of 0.30 eV. By axis, it is first reached at 3.06 eV across c and 2.76 eV along c.", "Up to 9 eV, the mean ε₂, smoothed, has a peak of 17 at 5.3 eV.", "The mean index rises by 0.2206 from 656 to 486 nm, for an Abbe number of 9.1, which doesn't count, since the crystal absorbs at or near those wavelengths.", "Sunlight (AM1.5G) offers 14.6 mA/cm² above the band gap of 2.00 eV, of which a film 500 nm thick on a mirror, with no reflection at its front, absorbs 3.1. With only the radiative loss of a perfect absorber with that gap, a film's efficiency would be 4.8%."]}, "run_times": {"this_property": ["HSE06 single point with band energies (8 atoms, 75 k-points, bands at 3 k-points): 37 s on 16 vCPUs (Intel Xeon).", "r²SCAN single point with independent-particle optics, 2 runs (8 atoms, 5×5×5 k-mesh): 5 s (1 k-point for the optics, 14 empty bands) and 23 s (33 empty bands) on 4 vCPUs (AMD EPYC).", "Together these used 12 vCPU-minutes."]}}